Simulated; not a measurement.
{"fragment": "CH3", "formula": "CH3", "covered_by": "PhEt*, 3 in the cell, or 1.7 a nm²", "abbreviations": {"PhEt": "ethylbenzene, C8H10"}, "face": "Mo(110)", "about": "Part of a network of reactions for the thermal atomic layer deposition of Mo on itself. The slab was cut from the crystal at rev-vdW-DF2's lattice (a = 3.149 Å), and is 6.7 Å thick, with its lowest 50% of atoms held. In rev-vdW-DF2's tests of this slab with Cl, CO and an adatom, a finer k-mesh than the energies' moved an energy of adsorption by up to 0.03 eV (1.5%), a wider cell (where the site was the same) by 0.02 eV (0.8%), and more held layers by 0.02 eV (0.9%), where the percentages are of those energies' mean size. ", "method": "Plane-wave PAW DFT in our DFT code. rev-vdW-DF2 made the structures and vibrations, from starts that learned potentials proposed, and r²SCAN+rVV10, optB88-vdW and RPBE are single points on those structures. optB88-vdW is close kin to rev-vdW-DF2, so their agreement shows little. RPBE has no dispersion, so it binds large fragments too weakly, to the slab and to each other. A star marks what is adsorbed. Energies are electronic, with no zero-point energy unless they say so. PET-MAD ran with D3 dispersion. The slab is Mo100, with its lowest 50 atoms held, in a cell of 1.75 nm² by 25 Å, with a dipole correction. Its k-mesh is 2×2 shifted for structures and 3×3 for energies, which are extrapolated from a Gaussian smearing of 0.2 eV. Each energy had a search for lower electronic states. rev-vdW-DF2's also tested for a magnet, and the other methods have spin only where it found one. In a bond or a structure the slab's atoms are marked (s) and the layer's (l), and z is from the slab's highest atom under the layer alone. Atoms count as bonded within 1.22 times the sum of their covalent radii plus 0.1 Å, and hollows of different stacking aren't told apart. Wavenumbers are with the slab held still, so by the reduced mass the stretch of a bond to one of its atoms is too low, by up to about half where that atom is much the lighter. The layer is held still too, so the stretch of a heavy atom's bond to one of its light atoms can be several times too low. The layer's copies are spectators, and whatever the equation names is added to them. Every structure has that same count, which stay whole on the slab but are arranged anew, and its energy is taken against the layer alone, as its own search arranged it, which needn't be the lowest way. What is added can squeeze the spectators into the rest of a small cell, which can cost more than on a wide face at this coverage. Only a metal atom that is added, bare or in a complex, may bond to spectators, and not if one of its ligands is their like. Any other bond to one counts as another species, and so as another step. Whether such a layer would form, or last at a process's temperature, isn't tested here.", "the_layer_alone_in_rev-vdW-DF2": {"copies_by_their_bonds": {"C to 1 Mo (×3); C to 2 Mo (×2); C to 3 Mo": 3}}, "known_errors": ["Against 9 binding energies of H, O and small molecules on Ru, Rh and Ir, derived from measurements, the mean absolute error was 0.33 eV (29% of the mean size) in rev-vdW-DF2, 0.49 (43%) in r²SCAN+rVV10, 0.33 (29%) in optB88-vdW and 0.29 (25%) in RPBE. In rev-vdW-DF2, all of them were too strong. RPBE's error is mostly that of NH₃ and two alkanes, which it binds too weakly or not at all. In rev-vdW-DF2, 7 differences between them of over 0.2 eV (0.61 on average) were 25% off, and 100% had the right sign. So rev-vdW-DF2 missed our pass mark (0.2 eV and 25%, with differences under 50% off and 85% right in sign). Trends between faces are barely tested. No measured case had a halogen, a precursor or a large ligand, or was on Mo or a compound.", "That check is of clean faces. Among spectators only two values were checked, water's binding among O on Ru and CO's barrier to burning among O on Rh (with 0.44 of a layer, against the measured 0.5), and the mean absolute error was 0.18 eV (20% of the mean size) in rev-vdW-DF2, 0.33 (37%) in r²SCAN+rVV10, 0.18 (21%) in optB88-vdW and 0.27 (30%) in RPBE. These are too few for a pass.", "A lower arrangement may exist. A fragment that is no step's reactant has seldom had such a start.", "Of 161 random states and tops on covered faces, a search twice as long from another seed found one lower by over 0.1 eV for 29 (18%), by 1.12 eV at most, and only a higher one for 25. It found one for 1 of the 2 that had none.", "In 14 random cases with no spin in the narrower cells, VASP's r²SCAN+rVV10 gave the saddles' heights over their two ends within 0.008 eV of this program's on average (1.0% of their mean size), and 0.04 eV at worst."], "search": "The learned potential PET-MAD relaxed 56 starts, and then 32 changes to the lowest. Some were set aside, as it bonded to a spectator (1 start); a spectator broke up (1 start). Another learned potential relaxed the lowest again. DFT relaxed 4 of the proposed structures.", "reaction": "CH3(g) → CH3*", "its_energy_eV": {"covered": {"rev-vdW-DF2": -2.61, "r²SCAN+rVV10": -2.58, "optB88-vdW": -2.51, "RPBE": -1.83, "range": "0.78 eV, 33% of their mean size (0.10 eV without RPBE)", "signs": "agree"}, "clean": {"rev-vdW-DF2": -2.68, "r²SCAN+rVV10": -2.65, "optB88-vdW": -2.58, "RPBE": -2.04}}, "rise_from_the_clean_face_eV": {"rev-vdW-DF2": 0.07, "r²SCAN+rVV10": 0.07, "optB88-vdW": 0.06, "RPBE": 0.22, "range": "0.16 eV, 152% of their mean size (0.01 eV without RPBE)", "signs": "agree"}, "in_rev-vdW-DF2": {"bonded": "C to 3 Mo", "bonded_on_the_clean_face": "C to 3 Mo", "bonds_to_the_slab_Å": {"C1–Mo(s)": [2.29, 2.45, 2.46]}, "own_bonds_Å": {"C1–H2": 1.13, "C1–H3": 1.13, "C1–H4": 1.11}, "bader_charge_e": -0.55, "bader_charges_e": {"C1": -0.52, "H2": -0.02, "H3": -0.03, "H4": 0.02}, "work_function_eV": {"the_layer_alone": 3.58, "with_it": 3.53}, "wavenumbers_cm-1": "221 233 368 401 444 590 1214 1253 1327 2632 2660 2849", "to_the_nearest_spectators_Å": ["H3–H(l) 2.34", "H4–H(l) 2.39", "H2–H(l) 2.80"], "structure_Å": "C1 0.00 0.00 1.63; H2 0.99 0.38 2.01; H3 -0.03 -1.08 1.97; H4 -0.77 0.51 2.25; Mo(s) -0.24 -1.69 -0.13; Mo(s) -1.19 0.85 -0.13; Mo(s) 1.54 0.81 -0.10; H(l) -1.35 -2.77 2.92; H(l) -1.69 2.69 2.62; H(l) 3.09 -1.37 2.60"}, "notes": ["Some of the clean face's values are from a cell of another width."], "run_times": ["a search for a fragment's layers with the learned potential PET-MAD (226 atoms): 3,383 s on 16 vCPUs (AMD EPYC).", "anneals by molecular dynamics, and relaxations with a learned potential, and not DFT (154 atoms): 136 s on one shared H100.", "relaxations with a learned potential, and not DFT, 2 runs (154 to 158 atoms): 2 s each on one shared H100.", "rev-vdW-DF2 relaxation of a slab in our DFT code, 9 runs (154 to 158 atoms): 256 to 601 s each on 16 vCPUs (AMD EPYC).", "a run of our DFT code that needed more memory (154 atoms): 186 s on 16 vCPUs (AMD EPYC).", "rev-vdW-DF2 single point on a slab in our DFT code, with a search for lower electronic states (154 atoms): 259 s on 32 vCPUs (AMD EPYC).", "a search for a fragment's poses with the learned potential PET-MAD (104 atoms): 92 s on 16 vCPUs (AMD EPYC).", "a search for a fragment's poses among spectators with the learned potential PET-MAD (158 atoms): 391 s on 16 vCPUs (AMD EPYC).", "rev-vdW-DF2 single point on a slab in our DFT code, with a search for lower electronic states, 3 runs (154 to 158 atoms): 61 to 831 s each on 16 vCPUs (AMD EPYC).", "r²SCAN+rVV10 single point on a slab in our DFT code, with a search for lower electronic states, 2 runs (154 to 158 atoms): 332 to 445 s each on 16 vCPUs (AMD EPYC).", "optB88-vdW single point on a slab in our DFT code, with a search for lower electronic states, 2 runs (154 to 158 atoms): 117 to 206 s each on 16 vCPUs (AMD EPYC).", "RPBE single point on a slab in our DFT code, with a search for lower electronic states, 2 runs (154 to 158 atoms): 88 to 147 s each on 16 vCPUs (AMD EPYC).", "rev-vdW-DF2 force constants of an adsorbate by finite differences in our DFT code (158 atoms): 1,286 s on 16 vCPUs (AMD EPYC)."]}